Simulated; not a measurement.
{"formula": "La2Rh3Sn5", "space_group": "Ibam", "property": "a calculation that gave no result", "of": {"calculation": "magnetocrystalline anisotropy", "settings": {"functional": "r2SCAN", "self-consistent": false}}, "method": {"name": "magnetocrystalline anisotropy, for the crystal as relaxed in r²SCAN", "program": "dft"}, "caution": "The crystal's structure or ground state is in some doubt; see the notes after the results.", "structure": {"cell": {"a": 10.927, "b": 12.909, "c": 6.456}, "sites": [["La", "8j", 0.2295, 0.3579, 0], ["Rh", "4a", 0, 0, 0.25], ["Rh", "8j", 0.1075, 0.6399, 0], ["Sn", "4b", 0.5, 0, 0.25], ["Sn", "8g", 0, 0.225, 0.25], ["Sn", "8j", 0.1642, 0.0891, 0]], "relaxed_in": "r²SCAN", "starting_structure": "a measured one from the Crystallography Open Database"}, "ground_state": {"method": "r²SCAN", "program": "dft", "energy_above_hull_meV_per_atom": 0, "magnetic_order": "antiferromagnetic", "kind_of_order_is_decided_in_this_method": false}, "notes_on_the_results": {"notes": ["The anisotropy is not settled, since the spins' response to spin–orbit coupling could not be solved.", "The remaining notes are on the crystal's structure and ground state.", "Learned potentials relaxed some other structures of this formula and put them higher, and DFT didn't calculate them, so one may still be lower.", "The magnetic order is undecided, since the lowest states are too close to rank with confidence. DFT often gives a metal weak moments that the real one lacks, so this one's may not be real."]}, "run_times": {"this_calculation": ["r²SCAN single point with force-theorem magnetic anisotropy, stopped by an error (40 atoms, 60 k-points, spin-polarised): 20 min on 16 vCPUs (AMD EPYC)."]}}